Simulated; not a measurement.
{"formula": "H2Te2O3F4", "space_group": "Fdd2", "property": "effective masses", "method": {"name": "r²SCAN+rVV10 without spin–orbit coupling or phonons, as the bare bands' conductivity masses, averaged over each edge's carriers at 300 K", "program": "The DFT code and BoltzTraP2 26.3.1"}, "notes": ["A carrier's mass is the harmonic mean over directions.", "The distance to the next band is the least at one k-point, among the states within 0.1 eV of the edge.", "Spin–orbit coupling on its heavy atoms can change the masses markedly.", "Coordinates of k are in the reciprocal axes of the conventional cell.", "The remaining notes are on the crystal's structure and ground state.", "In a crystal of molecules, the gap in r²SCAN+rVV10 was typically 35 to 45% narrower than by G₀W₀ in our tests.", "With spin–orbit coupling a gap in r²SCAN+rVV10 is usually too narrow, so it needn't be nearer the real one than the gap without."], "caution": "Some of these results are doubtful; see the notes after them.", "values": {"electron_mass_mₑ": 2.5, "electron_masses_by_direction_mₑ": {"along a": 1.2, "along c": 4.1, "along b": 8.8}, "electron_density_of_states_mass_mₑ": 7.7, "effective_density_of_conduction_states_at_300_K_per_cm3": 5.3e+20, "conduction_bottom_at": "zone-boundary point k = (0.5, 0.5, 0.5)", "distance_to_the_next_conduction_band_eV": 0.12, "hole_mass_mₑ": 5.9, "hole_masses_by_direction_mₑ": {"along c": 2.8, "along a": 7.5, "along b": 50}, "hole_density_of_states_mass_mₑ": 10, "effective_density_of_valence_states_at_300_K_per_cm3": 8.3e+20, "valence_top_at": "zone-boundary point k = (0.5, 0.5, 0.5)", "distance_to_the_next_valence_band_eV": 0.0}, "structure": {"cell": {"a": 11.57, "b": 20.622, "c": 4.681}, "sites": [["H", "16b", 0.1233, 0.1007, 0], ["Te", "16b", 0.1101, 0.4487, 0.9611], ["O", "8a", 0, 0, 0.6737], ["O", "16b", 0.066, 0.3676, 0.1213], ["F", "16b", 0.035, 0.0692, 0.2268], ["F", "16b", 0.0469, 0.21, 0.0587]], "relaxed_in": "r²SCAN+rVV10", "starting_structure": "a measured one from the Crystallography Open Database"}, "ground_state": {"method": "r²SCAN+rVV10", "program": "dft", "energy_above_hull_meV_per_atom": 0, "magnetic_order": "none"}, "notes_on_the_results": {"on_the_method": {"known_error": "We have no test on crystals of molecules or on bands as narrow as its holes', whose masses depend strongly on the functional, and whose real carriers often hop as small polarons."}}, "run_times": {"this_property": ["r²SCAN+rVV10 single point with band energies, 6 runs (22 atoms, 48 k-points): from 12 s (bands at 39 k-points) to 54 s (bands at 320 k-points) on 16 vCPUs (AMD EPYC), summing to 3.1 min.", "r²SCAN+rVV10 single point with band energies (22 atoms, 48 k-points, bands at 2 k-points): 14 s on 4 vCPUs (AMD EPYC).", "BoltzTraP2, band interpolation and Boltzmann transport (22 atoms, 8 bands, 579 irreducible k-points): 26 s on 4 vCPUs (AMD EPYC).", "Together these used 53 vCPU-minutes."]}}